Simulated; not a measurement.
{"formula": "La3PtTe2", "space_group": "I4/mmm", "property": "Bader charges", "method": {"name": "r²SCAN+rVV10, with Bader's analysis of the density", "program": "our DFT code", "known_error": "In our tests on over 100 crystals, our DFT code's and VASP's mean charges of an element differed by 0.01 e in the median, and by about 0.3 e at most, in perchlorates, where our DFT code's match a calculation with all the electrons."}, "notes": ["Sites are numbered by element in the order of the structure's list, and are given only where an element's atoms differ by 0.05 e or more.", "A Bader charge is not an oxidation state: in a salt it's usually smaller, and in an alloy it also counts how the atoms share the space.", "Our own script averages the atoms' charges, and gives any maximum of the density on a bond between two like atoms of a non-metal or metalloid to those atoms.", "Electrons between the atoms, as in an electride, count as an atom's unless the density has a maximum there.", "The values leave out spin–orbit coupling."], "caution": "The crystal's structure or ground state is in some doubt; see the notes after the results.", "values": {"mean_charges_e": {"La": 1.55, "Pt": -1.96, "Te": -1.34}, "charges_of_unlike_sites_e": {"La1": 1.66, "La2": 1.49}, "mean_basin_volumes_Å3": {"La": 23.8, "Pt": 37.7, "Te": 41.7}}, "structure": {"cell": {"a": 4.54, "c": 18.695}, "sites": [["La", "2a", 0, 0, 0], ["La", "4e", 0, 0, 0.3533], ["Pt", "2b", 0, 0, 0.5], ["Te", "4e", 0, 0, 0.1741]], "relaxed_in": "r²SCAN+rVV10", "starting_structure": "a calculated one from the Alexandria database"}, "ground_state": {"method": "r²SCAN+rVV10", "program": "our DFT code", "energy_above_hull_meV_per_atom": 71, "magnetic_order": "ferromagnetic", "kind_of_order_is_decided_in_this_method": false}, "notes_on_the_results": {"notes": ["The remaining notes are on the crystal's structure and ground state.", "The magnetic order is undecided, since the lowest states are too close to rank with confidence. DFT often gives a metal weak moments that the real one lacks, so this one's may not be real."]}, "run_times": {"this_property": ["Our DFT code, r²SCAN+rVV10 single point with Bader charges (6 atoms, 512 k-points, spin-polarised): 29 s on 16 vCPUs (AMD EPYC)."]}}